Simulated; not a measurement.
{"formula": "Sn2TeSe3", "space_group": "Pm", "property": "relaxed structure and formation energy", "method": {"name": "r²SCAN+rVV10", "program": "dft", "known_error": "On layered crystals in our tests, it missed measured formation enthalpies by 0.08 eV per atom and volumes by 1.9% on average. Its competing phases and elements may have used any of our builds. Put on one zero, their energies agreed within 0.13 meV per atom in nine of ten, but about one magnetic run in fifty ended in another state."}, "notes": ["A learned potential took the relaxation's first steps, and DFT finished it. No distortion of lower symmetry was looked for, except any that an order of spins or orbitals brings, so the crystal may be unstable against one.", "The values with spin–orbit coupling rest on a further run, with no atom moved. All the others leave it out.", "The hull is built from a list of measured and predicted phases of these elements, in the same method. Most of those were relaxed by a learned potential and then loosely by DFT, which in a few left the potential's cell as it was.", "A label such as Sn1 counts that element's sites, in the structure's order.", "The formation energy is relative to grey Sn, trigonal Te and trigonal Se.", "Our list of phases has no other structure of this formula, so none was compared."], "caution": "Some of these results are doubtful; see the notes after them.", "values": {"formation_energy_eV_per_atom": -0.35, "energy_above_hull_meV_per_atom": 31, "cohesive_energy_eV_per_atom": 3.27, "band_gap_eV": 0.1, "gap_is_direct": false, "least_direct_gap_eV": 0.29, "density_g_per_cm3": 5.96, "volume_Å3_per_atom": 27.97, "magnetic_order": "none", "formation_energy_with_spin_orbit_eV_per_atom": -0.347, "band_gap_with_spin_orbit_eV": 0.08, "least_direct_gap_with_spin_orbit_eV": 0.26, "dimensions_of_bonding": 2, "is_polar": true, "nearest_neighbours_Å": {"Sn–Se": 2.71, "Sn–Te": 2.89}, "neighbours": {"Sn1": "5 Se (3 at 2.73 and 2 at 2.75 Å) and 1 Te at 2.89 Å [SnSe₅Te octahedron]", "Sn2": "4 Se (1 at 2.71, 2 at 2.74 and 1 at 2.75 Å) and 2 Te at 2.89 Å [SnSe₄Te₂ octahedron, angles 85 to 92°]", "Te": "3 Sn at 2.89 Å", "Se1": "3 Sn (1 at 2.73 and 2 at 2.74 Å)", "Se2": "3 Sn at 2.75 Å", "Se3": "3 Sn (1 at 2.71 and 2 at 2.73 Å)"}, "shortest_distances_of_other_pairs_Å": {"Sn–Sn": 3.86}, "lowest_mixture_of_other_formulas": [{"formula": "SnSe2", "space_group": "P-3m1", "share_of_atoms": 0.75, "formation_energy_eV_per_atom": -0.443, "structure_is_from": "the Materials Project"}, {"formula": "Sn3Te4", "space_group": "R-3m", "share_of_atoms": 0.194, "formation_energy_eV_per_atom": -0.252, "structure_is_from": "Alexandria"}, {"formula": "Te", "share_of_atoms": 0.056}], "energy_above_that_mixture_meV_per_atom": 31}, "structure": {"cell": {"a": 6.366, "b": 3.909, "c": 6.744, "beta": 90.17}, "sites": [["Sn", "1a", 0, 0, 0], ["Sn", "1b", 0.0086, 0.5, 0.5063], ["Te", "1a", 0.7233, 0, 0.3393], ["Se", "1a", 0.2522, 0, 0.6741], ["Se", "1b", 0.2475, 0.5, 0.1677], ["Se", "1b", 0.7596, 0.5, 0.832]], "relaxed_in": "r²SCAN+rVV10", "before_relaxation": {"source": "a calculated one from the Open Quantum Materials Database", "space_group": "Pm", "cell": {"a": 6.483, "b": 3.931, "c": 6.814, "beta": 90.11}, "sites": [["Sn", "1a", 0, 0, 0], ["Sn", "1b", 0.0079, 0.5, 0.5059], ["Te", "1a", 0.7219, 0, 0.3379], ["Se", "1a", 0.2517, 0, 0.6729], ["Se", "1b", 0.2473, 0.5, 0.1676], ["Se", "1b", 0.7604, 0.5, 0.8315]]}}, "notes_on_the_results": {"notes": ["With a gap as narrow as this crystal's, r²SCAN+rVV10 can put the wrong valley lowest, as it does in Ge.", "Through its 1 Te and 5 Se, Sn1 shares edges with 6 Sn. Through its 2 Te and 4 Se, Sn2 shares edges with 6 Sn.", "The strongest bonds, judged by their lengths, form layers, and the shortest contact between those is Te–Se at 3.76 Å.", "No moments survive from a start with parallel spins.", "The band gap is indirect, from the zone-boundary point k = (0, 0, 0.5) to a point near k = (0.34, 0.5, 0.48). The least direct gap lies at a point near k = (0.33, 0, 0.1). Here k is in the reciprocal axes of the conventional cell.", "Spin–orbit coupling changes the gap by at most a third, and on average narrows the direct gaps by under a third of the least one, so the bands are taken not to be inverted by it.", "In r²SCAN+rVV10, a gap as narrow as this crystal's is often half the real one, or less."]}, "run_times": {"relaxation_and_ground_state": ["The learned potential PET-MAD, first guess at the structure, which DFT may not use (6 atoms): 12 s on 4 vCPUs (AMD EPYC).", "r²SCAN+rVV10 single point, 4 runs (6 atoms): from 11 s (72 k-points, light settings) to 21 s (48 k-points, spin-polarised) on 4 vCPUs (AMD EPYC), summing to 64 s.", "r²SCAN+rVV10 relaxation, 2 runs (6 atoms, 216 k-points): 12 s (2 steps) and 20 s (8 steps) on 16 vCPUs (AMD EPYC).", "r²SCAN+rVV10 single point with band energies (6 atoms, 144 k-points, bands at 214 k-points): 11 s on 16 vCPUs (AMD EPYC).", "r²SCAN+rVV10 single point with band energies, 2 runs (6 atoms, 144 k-points): 18 s (bands at 22 k-points) and 21 s (bands at 38 k-points) on 4 vCPUs (AMD EPYC).", "r²SCAN+rVV10+SOC single point with band energies, 2 runs (6 atoms, 72 k-points): 12 s (bands at 15 k-points) and 13 s (with a search for the band edges over many further k-points) on 16 vCPUs (AMD EPYC).", "Together these used 26 vCPU-minutes."]}}